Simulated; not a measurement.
{"formula": "Ca4Mn3O10", "space_group": "Pbca", "property": "relaxed structure and formation energy", "method": {"name": "r²SCAN+U (U = 1.7 eV on Mn)", "program": "dft", "known_error": "On oxides and halides with a U in our tests, it missed measured formation enthalpies by 0.03 eV per atom and volumes by 1% on average. Its competing phases and elements may have used one too. Put on one zero, their energies agreed within 0.13 meV per atom in nine of ten, but about one magnetic run in fifty ended in another state."}, "notes": ["A learned potential took the relaxation's first steps, and DFT finished it. No distortion of lower symmetry was looked for, except any that an order of spins or orbitals brings, so the crystal may be unstable against one.", "The hull is built from a list of measured and predicted phases of these elements, in the same method. Most of those were relaxed by a learned potential and then loosely by DFT, which in a few left the potential's cell as it was.", "The energies of the metals with a U, and of O₂, F₂ and Cl₂, each have a shift that is fitted to measured formation enthalpies.", "A label such as Ca1 counts that element's sites, in the structure's order.", "The formation energy is relative to fcc Ca, Mn's fitted energy and O₂'s fitted energy.", "Our list of phases has no other structure of this formula, so none was compared.", "In our tests on oxides, the gap in r²SCAN with a U missed measured ones by 0.5 eV on average, and was about as often too wide as too narrow.", "r²SCAN+U can choose the wrong magnetic order, or give one to a crystal that really has none."], "structure": {"cell": {"a": 5.251, "b": 5.259, "c": 26.726}, "sites": [["Ca", "8c", 0.0063, 0.025, 0.2959], ["Ca", "8c", 0.0049, 0.5354, 0.9307], ["Mn", "4a", 0, 0, 0], ["Mn", "8c", 0.0009, -0.0012, 0.1405], ["O", "8c", 0.044, 0.0073, 0.7893], ["O", "8c", 0.0638, 0.0097, 0.0697], ["O", "8c", 0.21, 0.2105, 0.4904], ["O", "8c", 0.2136, 0.212, 0.3683], ["O", "8c", 0.215, 0.2171, 0.6483]], "relaxed_in": "r²SCAN+U (U = 1.7 eV on Mn)", "before_relaxation": {"source": "a calculated one from the Materials Project", "space_group": "Pbca", "cell": {"a": 5.34, "b": 5.391, "c": 27.053}, "sites": [["Ca", "8c", 0.0064, 0.0408, 0.2953], ["Ca", "8c", 0.0067, 0.5426, 0.9305], ["Mn", "4a", 0, 0, 0], ["Mn", "8c", 0.0002, 0.0019, 0.1408], ["O", "8c", 0.0533, 0.0082, 0.7888], ["O", "8c", 0.0756, 0.0194, 0.07], ["O", "8c", 0.2059, 0.2075, 0.4888], ["O", "8c", 0.207, 0.2096, 0.3698], ["O", "8c", 0.2087, 0.2081, 0.6507]]}}, "values": {"formation_energy_eV_per_atom": -2.642, "energy_above_hull_meV_per_atom": 7, "band_gap_eV": 1.5, "gap_is_direct": false, "least_direct_gap_eV": 1.55, "density_g_per_cm3": 4.37, "volume_Å3_per_atom": 10.85, "magnetic_order": "antiferromagnetic", "kind_of_order_is_decided_in_this_method": true, "net_moment_μB_per_formula_unit": 0.0, "dimensions_of_bonding": 3, "is_polar": false, "nearest_neighbours_Å": {"Mn–O": 1.88, "Ca–O": 2.28}, "neighbours": {"Ca1": "9 O at 2.28 to 2.94 Å", "Ca2": "10 O at 2.32 to 2.94 Å [2 more O at 3.10 to 3.12 Å]", "Mn1 and Mn2": "6 O at 1.88 to 1.92 Å [MnO₆ octahedron]", "O1": "1 Mn at 1.89 Å and 5 Ca (3 at 2.30 to 2.47 and 2 at 2.81 to 2.90 Å)", "O2": "2 Mn at 1.89 and 1.92 Å (160° apart) and 4 Ca (2 at 2.33 to 2.42 and 2 at 2.89 to 2.94 Å)", "O3, O4 and O5": "2 Mn at 1.88 to 1.90 Å (156 to 160° apart) and 3 Ca at 2.28 to 2.59 Å"}, "shortest_distances_of_other_pairs_Å": {"Ca–Mn": 3.02, "Ca–Ca": 3.59, "Mn–Mn": 3.71}, "lowest_mixture_of_other_formulas": [{"formula": "Ca2MnO4", "space_group": "I4_1/acd", "share_of_atoms": 0.618, "formation_energy_eV_per_atom": -2.784, "structure_is_from": "the Materials Project"}, {"formula": "Ca2Mn3O8", "space_group": "C2/m", "share_of_atoms": 0.382, "formation_energy_eV_per_atom": -2.432, "structure_is_from": "the Materials Project"}], "energy_above_that_mixture_meV_per_atom": 7}, "notes_on_the_results": {"notes": ["Through its 9 O, Ca1 shares faces with 5 Ca and 4 Mn, edges with 4 Ca, and corners with 7 Ca and 1 Mn. Through its 10 O, Ca2 shares faces with 3 Ca and 4 Mn, edges with 3 Ca and 4 Mn, and corners with 9 Ca. Through its 6 O, Mn1 shares faces with 4 Ca, edges with 4 Ca, and corners with 6 Mn (Mn–O–Mn 156 to 160°). Through its 6 O, Mn2 shares faces with 6 Ca, edges with 2 Ca, and corners with 1 Ca and 5 Mn (Mn–O–Mn 158 to 160°).", "The relaxed crystal is itself among the listed phases, one from the Materials Project, and the Materials Project or the COD lists a sample in its space group.", "Occupations of the d shells' natural orbitals, out of 1 for each spin, with U = 1.7 eV on Mn: Mn1, majority 0.99 × 3, 0.46 × 2 and minority 0.32 × 2, 0.16, 0.15 × 2; Mn2, majority 0.99 × 3, 0.48, 0.45 and minority 0.33, 0.31, 0.16, 0.15 × 2.", "The band gap is indirect, from the zone-boundary point k = (0.5, 0.5, 0) to Γ. The least direct gap lies at Γ. Here k is in the reciprocal axes of the conventional cell."]}, "run_times": {"relaxation_and_ground_state": ["The learned potential PET-OMat, first guess at the structure, which DFT may not use (68 atoms): 11 s on 4 vCPUs (AMD EPYC).", "r²SCAN+U single point, 46 runs: from 28 s (68 atoms, 30 k-points, light settings) to 2.9 min (68 atoms, 50 k-points, spin-polarised) on 16 vCPUs, summing to 56 min.", "r²SCAN+U relaxation, 3 runs (68 atoms, spin-polarised): from 68 s (18 k-points, 5 steps) to 2.0 min (18 k-points, 6 steps) on 16 vCPUs (AMD EPYC), summing to 5.1 min.", "r²SCAN+U single point with band energies, 2 runs (68 atoms, 50 k-points, spin-polarised): 2.1 min (bands at 20 k-points) and 3.0 min (bands at 58 k-points) on 16 vCPUs (AMD EPYC).", "Together these used 18 vCPU-hours."]}}